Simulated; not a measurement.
{"formula": "Sc6GeSe2S3", "space_group": "C2/m", "property": "relaxed structure and formation energy", "method": {"name": "r²SCAN", "program": "dft", "known_error": "On compounds other than oxides and halides in our tests, it missed measured formation enthalpies by 0.06 eV per atom and volumes by 1.6% on average. Its competing phases and elements may have used any of our builds. Put on one zero, their energies agreed within 0.13 meV per atom in nine of ten, but about one magnetic run in fifty ended in another state."}, "notes": ["A learned potential took the relaxation's first steps, and DFT finished it. No distortion of lower symmetry was looked for, except any that an order of spins or orbitals brings, so the crystal may be unstable against one.", "The hull is built from a list of measured and predicted phases of these elements, in the same method. Most of those were relaxed by a learned potential and then loosely by DFT, which in a few left the potential's cell as it was.", "In our tests the cohesive energies of 22 transition metals missed by 0.4 eV per atom on average, and a compound carries its elements' errors in proportion.", "The states at the Fermi level are averaged over about 0.1 eV.", "A label such as Sc1 counts that element's sites, in the structure's order.", "The formation energy is relative to hcp Sc (ferromagnetic in r²SCAN, unlike the real metal; the moments lower that metal by about 40 meV per Sc atom), diamond Ge, trigonal Se and orthorhombic S₈.", "Our list of phases has no other structure of this formula, so none was compared."], "structure": {"cell": {"a": 6.552, "b": 11.351, "c": 6.547, "beta": 109.47}, "sites": [["Sc", "4i", 0.2336, 0, 0.7381], ["Sc", "8j", 0.2475, 0.1602, 0.2627], ["Ge", "2a", 0, 0, 0], ["Se", "4g", 0, 0.3334, 0], ["S", "2d", 0, 0.5, 0.5], ["S", "4h", 0, 0.1701, 0.5]], "relaxed_in": "r²SCAN", "before_relaxation": {"source": "a calculated one from the Alexandria database", "space_group": "C2/m", "cell": {"a": 6.562, "b": 11.352, "c": 6.576, "beta": 109.43}, "sites": [["Sc", "4i", 0.2334, 0, 0.7361], ["Sc", "8j", 0.2485, 0.1611, 0.265], ["Ge", "2a", 0, 0, 0], ["Se", "4g", 0, 0.3336, 0], ["S", "2d", 0, 0.5, 0.5], ["S", "4h", 0, 0.1698, 0.5]]}}, "values": {"formation_energy_eV_per_atom": -1.848, "energy_above_hull_meV_per_atom": 22, "cohesive_energy_eV_per_atom": 5.34, "band_gap_eV": 0.0, "states_at_fermi_level_per_eV_per_atom": 0.44, "unenhanced_sommerfeld_coefficient_mJ_per_K2_per_mol_of_atoms": 1.03, "density_g_per_cm3": 4.32, "volume_Å3_per_atom": 19.13, "magnetic_order": "none", "dimensions_of_bonding": 3, "is_polar": false, "nearest_neighbours_Å": {"Sc–S": 2.6, "Sc–Ge": 2.65, "Sc–Se": 2.75}, "neighbours": {"Sc1": "3 S (2 at 2.63 and 1 at 2.70 Å), 1 Ge at 2.65 Å, 2 Se at 2.75 Å and 5 Sc (1 at 3.57, 2 at 3.63 and 2 at 3.64 Å)", "Sc2": "3 S (2 at 2.60 and 1 at 2.67 Å), 1 Ge at 2.65 Å, 2 Se at 2.76 Å and 5 Sc (1 at 3.63, 2 at 3.64 and 2 at 3.71 Å)", "Ge": "6 Sc at 2.65 Å [octahedron, angles 87 to 93°]", "Se": "6 Sc (2 at 2.75 and 4 at 2.76 Å)", "S1": "6 Sc (4 at 2.60 and 2 at 2.70 Å)", "S2": "6 Sc (2 at 2.60, 2 at 2.63 and 2 at 2.67 Å)"}, "lowest_mixture_of_other_formulas": [{"formula": "Sc4GeS3", "space_group": "I4/mmm", "share_of_atoms": 0.4, "formation_energy_eV_per_atom": -1.856, "structure_is_from": "Alexandria"}, {"formula": "Sc2SeS", "space_group": "P6_3/mmc", "share_of_atoms": 0.4, "formation_energy_eV_per_atom": -2.017, "structure_is_by_analogy": true}, {"formula": "Sc3GeSe2", "space_group": "Immm", "share_of_atoms": 0.2, "formation_energy_eV_per_atom": -1.603, "structure_is_from": "OQMD"}], "energy_above_that_mixture_meV_per_atom": 22}, "notes_on_the_results": {"notes": ["Through its 2 Se and 3 S, each Sc shares edges with 8 Sc, and corners with 9 Sc (Sc–S/Se–Sc 88 to 180°). That count leaves out Ge.", "No lower state came from starting with parallel spins."]}, "run_times": {"relaxation_and_ground_state": ["The learned potential PET-MAD, first guess at the structure, which DFT may not use (12 atoms): 14 s on 4 vCPUs (AMD EPYC).", "r²SCAN single point, 2 runs (12 atoms): 14 s (135 k-points, light settings) and 16 s (36 k-points, spin-polarised) on 4 vCPUs.", "r²SCAN single point, 3 runs (12 atoms): from 8 s (135 k-points, spin-polarised, light settings) to 14 s (448 k-points) on 16 vCPUs (AMD EPYC), summing to 32 s.", "r²SCAN relaxation (12 atoms, 192 k-points, 5 steps): 15 s on 16 vCPUs (AMD EPYC).", "r²SCAN single point with band energies (12 atoms, 6×6×6 k-mesh, bands at 282 k-points): 16 s on 16 vCPUs (AMD EPYC).", "Together these used 20 vCPU-minutes."]}}